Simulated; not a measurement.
{"material": "amorphous SiO₂/largely crystalline HfO₂ with an oxide layer of 75% Te and 25% Ga", "family": "dipole layers between amorphous silica and largely crystalline hafnia", "design": {"dopant": "Ga", "codopant": "Te", "share": 75}, "added_cations_1e14_per_cm2": {"Ga": 1.81, "Te": 5.44}, "method": "Learned potentials made this structure. NEP89 quenched the two films, and PET-MAD relaxed them, and then, with every mass set to 25 u, melted the middle of the stack at 5000 K, held it at 3200 K for 4.5 ps, cooled it to 1400 K in 9 ps and then to 100 K, and relaxed it. r²SCAN at 500 eV (PAW, Γ point, dipole correction) then relaxed it for up to 12 steps, towards 0.12 eV/Å. Atoms tagged 0 stayed where the potentials put them, and those tagged 2 moved as one body. The undoped stacks' and crystalline oxides' values were calculated beforehand in the DFT code, with the same PAW files. A threshold shift is the vacuum step of a blank, which is the same stack with a layer of HfO₂, less this stack's.", "check_against_measurements": "This method missed its check: for six elements, differences between mean shifts were 0.32 V off, where 0.25 was allowed and predicting no change gives 0.44. That supports a large change's direction, and not its size. The other quantities are unchecked. No measured shift was compared for Ga. No measured shift was compared for Te.", "limits": "There is no silicon channel, gate metal or fixed charge, and the layer was put at the interface by hand. The potentials have no explicit long-range electrostatics. PET-MAD's energies favour large dipoles more than r²SCAN's do, so it probably exaggerates differences between layers. The slab's free faces can set its gap. The melt's height is fixed by an assumed volume for each oxide, which the added thickness mostly repeats.", "note": "This is one small glass. Its step scatters from glass to glass by 0.6 to 1.2 V, depending on the layer, so only the mean of many is a prediction. A state's shares are as the DFT code divides it among the atoms, and another division would give other shares.", "zero_of_the_shifts": "The blank only adds HfO₂ to HfO₂, which should shift nothing, yet its vacuum step lies 0.26 ± 0.05 V from that of the stack with no layer, for an unknown cause. So the zero of these shifts is unsure by about that much, and those from the blank were mostly more negative than the measured ones.", "threshold_shift_of_all_cells_V": {"mean": -0.64, "standard_error": 0.068, "cells": 127, "mean_from_the_stack_with_no_layer": -0.374}, "r2SCAN": {"vacuum_step_hafnia_less_silica_eV": -0.751, "slab_gap_eV": 3.05, "highest_filled_state_shares": {"Si": 0.0, "O": 0.95, "Hf": 0.04, "Te": 0.01, "Ga": 0.0}, "lowest_empty_state_shares": {"Si": 0.01, "O": 0.42, "Hf": 0.03, "Te": 0.52, "Ga": 0.02}, "threshold_shift_V": -1.115, "largest_force_left_eV_per_angstrom": 0.105, "dopants": {"Ga": {"effective_coordination_number": 3.48, "oxygen_bond_angstrom": 1.795, "share_of_its_oxygens_on_Si": 0.67, "share_of_its_oxygens_on_Hf": 0.17}, "Te": {"effective_coordination_number": 3.14, "oxygen_bond_angstrom": 1.902, "share_of_its_oxygens_on_Si": 0.12, "share_of_its_oxygens_on_Hf": 0.69}}, "Si_O_Si_bridges": 44, "oxygens_on_one_Si": 8, "O_O_bonds": 0}, "structure_from_the_learned_potentials": {"cell_angstrom": [10.5, 10.5, 30.0], "elements": "Si O O O O Si O Si O O O O O O O O Si O O O O Si Si O Si Si Si Si O O O O O O O O O Si O O O Si Si O O O Si O Si Si Si Si O O Si O O O O O O O Si Si O O Si Si O Si O O O O O O O Hf O O O O O O Hf Hf Hf Hf Hf Hf Hf O O Hf Hf Hf Hf Hf Hf Hf Hf Hf Hf O O O O O Hf O O O Hf O O Hf O O O O O O O O O O O O O Hf O O Hf O O O O O Hf O O O O O O Te O O O Te O Ga O O O O O O O Te Te O Te Ga O Te O", "tags": "00000110011001011111111110001000100000011011111001110100100101001111111022111212111212111222212111111221221221112122111222122212221122221112211211111111111111111111111", "positions_angstrom": [[9.438, 1.567, 7.498], [3.667, 6.087, 7.658], [10.252, 8.343, 5.878], [7.912, 2.169, 7.651], [0.241, 3.894, 8.779], [0.052, 7.816, 12.274], [3.794, 0.819, 15.284], [0.986, 3.529, 7.406], [6.335, 0.138, 7.412], [6.705, 5.579, 11.553], [6.06, 0.237, 11.071], [3.45, 8.221, 9.181], [4.907, 9.695, 5.521], [1.477, 1.958, 11.003], [9.073, 8.654, 8.377], [2.885, 3.262, 12.927], [9.931, 5.076, 12.669], [7.849, 9.934, 12.739], [8.37, 4.059, 10.104], [5.352, 10.255, 13.516], [1.56, 7.322, 12.465], [6.384, 7.022, 10.897], [3.782, 1.959, 16.417], [0.078, 4.888, 11.175], [9.807, 4.773, 9.745], [6.342, 1.71, 7.768], [2.511, 9.424, 8.591], [1.383, 8.343, 6.081], [9.346, 1.84, 16.973], [2.467, 2.821, 7.528], [5.47, 8.047, 7.461], [5.261, 2.635, 6.952], [0.806, 0.007, 15.947], [9.355, 0.16, 6.717], [1.267, 4.969, 6.732], [10.402, 2.577, 6.642], [9.43, 6.233, 9.118], [3.481, 10.419, 5.932], [10.253, 1.352, 8.892], [1.666, 10.237, 9.719], [5.361, 6.627, 9.706], [2.72, 5.62, 6.411], [3.776, 10.362, 13.991], [6.531, 2.881, 11.669], [5.96, 2.052, 9.274], [5.889, 8.168, 11.975], [2.786, 1.974, 11.968], [7.583, 8.795, 6.132], [6.082, 9.27, 6.597], [5.667, 1.783, 10.799], [6.304, 9.73, 12.309], [9.135, 7.71, 9.643], [2.229, 6.995, 5.647], [9.904, 0.482, 11.325], [9.071, 9.065, 6.788], [2.196, 9.582, 5.362], [9.498, 1.08, 13.992], [1.453, 8.596, 7.687], [3.56, 4.339, 5.744], [7.677, 7.753, 10.303], [3.37, 10.364, 7.573], [10.241, 8.165, 10.712], [4.518, 7.212, 8.47], [3.714, 2.834, 6.431], [10.298, 9.175, 13.131], [9.377, 7.041, 17.142], [9.392, 10.462, 12.792], [7.505, 4.169, 11.479], [3.325, 8.898, 14.376], [0.559, 0.853, 10.218], [4.107, 2.007, 11.047], [3.457, 1.497, 5.502], [0.294, 9.749, 22.611], [3.798, 1.975, 22.819], [7.276, 8.132, 19.118], [8.692, 9.526, 16.142], [6.118, 8.545, 16.722], [7.297, 0.503, 24.2], [5.527, 3.438, 21.002], [7.293, 9.748, 22.613], [7.493, 6.528, 15.415], [3.508, 6.413, 18.983], [1.917, 3.218, 20.974], [5.545, 6.91, 24.631], [7.322, 4.551, 20.431], [3.796, 0.501, 24.199], [9.17, 2.051, 19.2], [7.253, 9.737, 20.434], [0.035, 8.731, 16.592], [2.045, 8.34, 23.096], [9.046, 3.093, 23.115], [9.044, 4.467, 24.585], [2.047, 1.653, 24.635], [9.082, 7.237, 19.214], [5.546, 8.34, 23.095], [0.175, 9.828, 20.437], [2.009, 2.372, 19.117], [5.317, 2.123, 19.356], [5.435, 7.378, 18.598], [3.839, 4.949, 20.551], [3.915, 9.771, 20.463], [7.295, 5.759, 24.21], [3.795, 5.76, 24.21], [3.418, 1.062, 19.698], [9.045, 6.908, 24.631], [5.544, 9.714, 24.562], [7.783, 5.564, 18.35], [2.043, 4.467, 24.584], [5.546, 3.091, 23.116], [5.546, 8.552, 21.018], [5.588, 5.186, 14.13], [5.009, 1.65, 17.412], [0.295, 5.759, 24.209], [10.189, 8.908, 18.711], [3.793, 4.499, 22.63], [0.296, 0.503, 24.199], [0.227, 3.503, 18.915], [5.723, 0.572, 20.544], [1.906, 8.126, 17.457], [0.294, 4.501, 22.629], [5.545, 4.468, 24.584], [7.296, 4.501, 22.629], [2.022, 9.038, 20.847], [0.296, 1.978, 22.82], [9.048, 9.712, 24.564], [2.044, 6.909, 24.629], [8.88, 0.549, 20.524], [3.796, 7.223, 22.814], [0.294, 7.222, 22.812], [9.046, 8.338, 23.096], [9.014, 5.788, 20.63], [9.086, 3.273, 20.922], [2.047, 3.092, 23.116], [9.046, 1.652, 24.637], [7.295, 7.222, 22.813], [7.297, 1.977, 22.821], [0.537, 6.246, 19.037], [5.707, 5.849, 20.09], [0.396, 4.767, 20.584], [5.548, 1.652, 24.638], [2.046, 9.714, 24.564], [2.082, 5.732, 20.996], [0.563, 0.968, 19.342], [3.791, 9.748, 22.611], [8.55, 4.185, 12.744], [7.049, 10.24, 16.63], [0.614, 7.555, 15.183], [7.388, 0.222, 18.436], [0.456, 4.59, 13.804], [0.086, 1.666, 15.564], [5.037, 6.26, 16.839], [2.263, 4.709, 13.726], [4.37, 8.969, 18.736], [9.077, 8.515, 20.963], [4.188, 3.384, 15.635], [6.948, 3.922, 16.291], [2.33, 2.206, 17.065], [9.506, 6.645, 12.754], [3.774, 3.587, 19.065], [2.025, 6.326, 17.793], [8.494, 5.376, 16.587], [2.85, 0.602, 12.862], [5.598, 6.933, 15.203], [2.114, 7.584, 14.197], [3.082, 6.043, 14.539], [5.914, 3.477, 14.809], [7.257, 2.943, 19.126]]}, "structure_after_r2SCAN": {"cell_angstrom": [10.5, 10.5, 30.0], "elements": "Si O O O O Si O Si O O O O O O O O Si O O O O Si Si O Si Si Si Si O O O O O O O O O Si O O O Si Si O O O Si O Si Si Si Si O O Si O O O O O O O Si Si O O Si Si O Si O O O O O O O Hf O O O O O O Hf Hf Hf Hf Hf Hf Hf O O Hf Hf Hf Hf Hf Hf Hf Hf Hf Hf O O O O O Hf O O O Hf O O Hf O O O O O O O O O O O O O Hf O O Hf O O O O O Hf O O O O O O Te O O O Te O Ga O O O O O O O Te Te O Te Ga O Te O", "tags": "00000110011001011111111110001000100000011011111001110100100101001111111022111212111212111222212111111221221221112122111222122212221122221112211211111111111111111111111", "positions_angstrom": [[9.438, 1.567, 7.498], [3.667, 6.087, 7.658], [10.252, 8.343, 5.878], [7.912, 2.169, 7.651], [0.241, 3.894, 8.779], [0.103, 7.725, 12.244], [3.637, 0.597, 15.157], [0.986, 3.529, 7.406], [6.335, 0.138, 7.412], [6.699, 5.559, 11.566], [6.065, 0.213, 11.089], [3.45, 8.221, 9.181], [4.907, 9.695, 5.521], [1.473, 1.876, 11.04], [9.073, 8.654, 8.377], [2.824, 2.88, 13.151], [9.946, 4.993, 12.652], [7.869, 9.799, 12.699], [8.351, 4.061, 10.089], [5.387, 10.147, 13.526], [1.607, 7.211, 12.375], [6.382, 6.986, 10.879], [3.734, 1.577, 16.423], [0.086, 4.824, 11.155], [9.794, 4.766, 9.739], [6.342, 1.71, 7.768], [2.511, 9.424, 8.591], [1.383, 8.343, 6.081], [9.321, 1.335, 16.999], [2.467, 2.821, 7.528], [5.47, 8.047, 7.461], [5.261, 2.635, 6.952], [0.766, -0.4, 15.944], [9.355, 0.16, 6.717], [1.267, 4.969, 6.732], [10.402, 2.577, 6.642], [9.43, 6.233, 9.118], [3.481, 10.419, 5.932], [10.253, 1.352, 8.892], [1.655, 10.218, 9.709], [5.368, 6.592, 9.681], [2.72, 5.62, 6.411], [3.783, 10.117, 13.9], [6.531, 2.852, 11.656], [5.928, 2.013, 9.272], [5.854, 8.125, 11.932], [2.786, 1.759, 11.992], [7.583, 8.795, 6.132], [6.082, 9.27, 6.597], [5.66, 1.752, 10.805], [6.315, 9.66, 12.29], [9.132, 7.704, 9.642], [2.229, 6.995, 5.647], [9.887, 0.412, 11.32], [9.071, 9.065, 6.788], [2.196, 9.582, 5.362], [9.494, 0.884, 14.03], [1.453, 8.596, 7.687], [3.56, 4.339, 5.744], [7.672, 7.731, 10.295], [3.37, 10.364, 7.573], [10.249, 8.133, 10.704], [4.518, 7.212, 8.47], [3.714, 2.834, 6.431], [10.352, 9.077, 13.111], [9.436, 6.51, 17.046], [9.406, 10.33, 12.777], [7.498, 4.147, 11.478], [3.425, 8.629, 14.283], [0.538, 0.813, 10.222], [4.106, 1.991, 11.09], [3.457, 1.497, 5.502], [0.286, 9.135, 22.578], [3.79, 1.361, 22.786], [7.283, 7.572, 19.058], [8.681, 9.047, 16.133], [6.119, 8.062, 16.663], [7.289, -0.111, 24.166], [5.52, 2.833, 20.967], [7.285, 9.135, 22.579], [7.501, 6.04, 15.354], [3.506, 5.816, 18.926], [1.921, 2.637, 20.957], [5.537, 6.296, 24.597], [7.312, 3.959, 20.416], [3.788, -0.112, 24.165], [9.17, 1.481, 19.199], [7.24, 9.143, 20.408], [0.039, 8.278, 16.553], [2.037, 7.726, 23.062], [9.038, 2.48, 23.082], [9.036, 3.854, 24.551], [2.039, 1.039, 24.602], [9.083, 6.661, 19.143], [5.538, 7.726, 23.062], [0.164, 9.232, 20.411], [2.005, 1.782, 19.127], [5.322, 1.517, 19.326], [5.441, 6.8, 18.571], [3.838, 4.35, 20.523], [3.903, 9.17, 20.427], [7.287, 5.146, 24.176], [3.787, 5.146, 24.176], [3.416, 0.461, 19.664], [9.037, 6.295, 24.597], [5.536, 9.1, 24.529], [7.801, 5.04, 18.24], [2.035, 3.854, 24.551], [5.539, 2.478, 23.083], [5.538, 7.935, 20.968], [5.565, 4.715, 14.097], [4.947, 1.1, 17.366], [0.287, 5.145, 24.175], [10.185, 8.349, 18.67], [3.786, 3.886, 22.597], [0.288, -0.111, 24.165], [0.228, 2.925, 18.915], [5.707, -0.03, 20.531], [1.894, 7.587, 17.428], [0.286, 3.887, 22.595], [5.537, 3.854, 24.55], [7.288, 3.888, 22.596], [2.012, 8.443, 20.81], [0.288, 1.364, 22.786], [9.04, 9.098, 24.53], [2.036, 6.295, 24.595], [8.861, -0.053, 20.483], [3.788, 6.609, 22.78], [0.286, 6.609, 22.778], [9.038, 7.725, 23.062], [8.998, 5.199, 20.556], [9.074, 2.683, 20.905], [2.039, 2.478, 23.082], [9.038, 1.038, 24.604], [7.287, 6.609, 22.779], [7.29, 1.364, 22.787], [0.54, 5.667, 18.986], [5.714, 5.248, 20.043], [0.388, 4.197, 20.56], [5.54, 1.038, 24.604], [2.039, 9.101, 24.53], [2.082, 5.148, 20.945], [0.557, 0.385, 19.344], [3.783, 9.134, 22.577], [8.554, 4.127, 12.724], [7.032, 9.745, 16.59], [0.673, 7.257, 15.061], [7.3, -0.313, 18.408], [0.454, 4.448, 13.774], [0.096, 1.284, 15.632], [5.051, 5.776, 16.763], [2.254, 4.431, 13.758], [4.357, 8.37, 18.698], [9.076, 7.907, 20.917], [4.201, 3.049, 15.783], [6.998, 3.405, 16.186], [2.277, 1.768, 17.076], [9.543, 6.567, 12.728], [3.777, 2.99, 19.05], [2.016, 5.796, 17.758], [8.512, 4.879, 16.489], [2.902, 0.283, 12.687], [5.62, 6.473, 15.148], [2.19, 7.341, 14.11], [3.134, 5.782, 14.463], [5.837, 3.016, 14.804], [7.253, 2.382, 19.097]]}, "run_times": ["melt and quench of 2 cells with the learned potential PET-MAD, 64 runs (167 atoms): 2,304 to 5,700 s each on 4 vCPUs (AMD EPYC, Intel Xeon).", "r²SCAN relaxation, 128 runs (167 atoms): 124 to 1,288 s each on 16 vCPUs (AMD EPYC, Intel Xeon).", "HSE06 single point, 3 runs (167 atoms): 437 to 602 s each on 16 vCPUs (AMD EPYC)."]}